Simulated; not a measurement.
{"formula": "Rb3Mo10O30", "space_group": "C2/m", "property": "magnetic ground state among collinear orders", "method": {"name": "r²SCAN+U (U = 2.7 eV on Mo)", "program": "dft", "known_error": "On oxides and halides with a U in our tests, it told rightly whether a magnet has a net moment or is an antiferromagnet in 158 of 184, missed measured ordered moments by 0.3 μB on average, and gave an order to 10 of 11 that really have none. Its competing phases and elements may have used any of our builds. Put on one zero, their energies agreed within 0.13 meV per atom in nine of ten, but about one magnetic run in fifty ended in another state."}, "notes": ["The moments are spins alone, and a site's is that within a sphere whose radius is about 0.4 of its atom's shortest bond.", "A label such as Mo2 counts that element's sites, in the structure's order."], "caution": "Some of these results are doubtful; see the notes after them.", "structure": {"cell": {"a": 18.964, "b": 7.554, "c": 10.252, "beta": 120.13}, "sites": [["Rb", "2a", 0, 0, 0], ["Rb", "4i", 0.3196, 0, 0.7792], ["Mo", "4i", 0.2768, 0, 0.3265], ["Mo", "8j", 0.0769, 0.2434, 0.4583], ["Mo", "8j", 0.1395, 0.2507, 0.844], ["O", "4e", 0.25, 0.25, 0], ["O", "4i", 0.0765, 0, 0.492], ["O", "4i", 0.1423, 0, 0.8267], ["O", "4i", 0.1855, 0, 0.1621], ["O", "4i", 0.2524, 0, 0.4657], ["O", "4i", 0.3436, 0, 0.189], ["O", "4i", 0.4118, 0, 0.5079], ["O", "8j", 0.0399, 0.2571, 0.6447], ["O", "8j", 0.0917, 0.2801, 0.9435], ["O", "8j", 0.095, 0.237, 0.313], ["O", "8j", 0.1832, 0.2589, 0.6596]], "relaxed_in": "r²SCAN+U (U = 2.7 eV on Mo)", "starting_structure": "a calculated one from the Materials Project"}, "values": {"magnetic_order": "ferromagnetic", "kind_of_order_is_decided_in_this_method": true, "net_moment_μB_per_formula_unit": 1.0, "magnetisation_T": 0.018, "site_moments_μB": {"Mo2": 0.21, "Mo3": -0.09, "O1": 0.06, "O2": -0.1, "O10": -0.04}, "list_of_orders": [{"order": "parallel spins", "energy_meV_per_magnetic_atom": 0}, {"order": "spins opposed in none of the Mo2–Mo2 pairs at 3.43 Å, all at 6.18 Å and none at 8.32 Å", "energy_meV_per_magnetic_atom": 14.8}, {"order": "spins opposed in none of the Mo2–Mo2 pairs at 3.43 Å, none at 6.18 Å and all at 8.32 Å", "energy_meV_per_magnetic_atom": 21}, {"order": "spins opposed in all of the Mo2–Mo2 pairs at 3.43 Å, all at 6.18 Å and all at 8.32 Å", "energy_meV_per_magnetic_atom": 22}]}, "ground_state": {"method": "r²SCAN+U", "program": "dft", "energy_above_hull_meV_per_atom": 3}, "notes_on_the_results": {"notes": ["By their coarse meshes of k-points, the list's energies can be several meV off.", "The pairs that O bridges at over 140° are Mo–O–Mo at 3.68 Å (158°) and 3.88 Å (162°).", "This is the lowest state found from 15 collinear starts. The list's distances and energies, per magnetic atom, are from rougher runs with fewer k-points, on the structure relaxed from parallel spins. With the two compared states relaxed and with the full k-points, the best other state lies 17.5 meV per magnetic atom higher. The list leaves out further states, from +23 up. The atoms that count as magnetic here are 2/5 of the Mo.", "The electrons with a U may settle in several states, and this is the lowest that a search found in this cell.", "It is a half-metal, with its gap in the majority spin.", "The crystal comes out as a metal with its U, which suits insulators: a U favours moments, and an order of charges or orbitals that would open a gap can be missed."]}}